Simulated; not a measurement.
{"formula": "RbMoO2F3", "space_group": "Imma", "property": "refractive index and optical absorption", "method": {"name": "r²SCAN by independent particles, moved to HSE06's gap, without excitons, local fields, phonons or spin–orbit coupling", "program": "dft", "known_error": "In our tests on 54 crystals with direct gaps over 1.2 eV, it missed the refractive index measured below the gap by 3% on average, while Abbe numbers were about a quarter too high, and absorption near the edge was often only half the measured."}, "notes": ["The onsets share the error of HSE06's gap. In our tests on 35 oxides of early transition metals to which it gave over 4 eV, HSE06's gap was always wider than the measured one, mostly an edge of absorption, by 1.0 eV on average.", "Coordinates of k are in the reciprocal axes of the conventional cell.", "The remaining notes are on the crystal's structure and ground state.", "In a wide-gap oxide of Ti, V, Nb, Ta, Mo or W, the gap in r²SCAN is typically 0 to 15% below the measured edge of absorption, by our tests."], "structure": {"cell": {"a": 5.518, "b": 6.337, "c": 13.496}, "sites": [["Rb", "4e", 0, 0.25, 0.6359], ["Mo", "4e", 0, 0.25, 0.1279], ["O", "8i", 0.2395, 0.25, 0.0493], ["F", "4c", 0.25, 0.25, 0.25], ["F", "8h", 0, 0.0428, 0.8377]], "relaxed_in": "r²SCAN", "starting_structure": "a calculated one from the Open Quantum Materials Database"}, "values": {"refractive_index_at_long_wavelengths": 1.68, "electronic_permittivity": 2.83, "refractive_index_at_589_nm": 1.71, "refractive_index_at_589_nm_by_polarisation": {"along a": 1.84, "along b": 1.58, "along c": 1.69}, "birefringence_at_long_wavelengths": 0.237, "birefringence_at_589_nm": 0.261, "abbe_number": 36, "onset_of_direct_absorption_at_1_per_μm_eV": 5.5, "onset_above_band_gap_eV": 0.35, "onset_of_direct_absorption_at_10_per_μm_eV": 5.56, "direct_absorption_at_589_nm_per_μm": 0, "efficiency_of_an_ideal_solar_cell_0.5_μm_thick_by_direct_absorption_percent": 0.0}, "ground_state": {"method": "r²SCAN", "program": "dft", "energy_above_hull_meV_per_atom": 0, "magnetic_order": "none"}, "notes_on_the_results": {"notes": ["Every transition is moved up by 1.23 eV, which makes the least direct gap 5.17 eV, as in HSE06. That is also its band gap, to within 0.02 eV.", "The transition across r²SCAN's least direct gap, at a point near k = (0, 0.44, 0), is forbidden or nearly so: its Kane energy 2|p|²/m is under 0.01 eV. The first transition at that point whose mean Kane energy is 1 eV or more lies 1.26 eV higher.", "Direct absorption that is under 1 per μm, but can still matter in a thick piece, begins at the least direct gap of 5.17 eV.", "Some polarisation reaches 1 per μm at 5.48 eV, and at 6.32 eV all of them do, a spread of 0.84 eV. By axis, it is first reached at 5.48 eV along a, 5.57 eV along b and 6.32 eV along c.", "Up to 12 eV, the mean ε₂, smoothed by 0.1 eV, has 5 peaks, of which the lowest in energy and the most prominent are 1.0 at 5.7 eV, 5.1 at 7.1 eV, 2.7 at 9.6 eV and 4.1 at 11.0 eV."]}, "run_times": {"this_property": ["HSE06 single point with band energies (14 atoms, 32 k-points, bands at 5 k-points): 13 s on 16 vCPUs (AMD EPYC).", "r²SCAN single point with independent-particle optics (14 atoms, 75 k-points, 114 bands, k·p interpolation between the k-points): 56 s on 4 vCPUs (Intel Xeon).", "r²SCAN single point with independent-particle optics (14 atoms, 75 k-points, 1 k-point for the optics, 37 empty bands): 18 s on 4 vCPUs (Intel Xeon).", "Together these used 8.4 vCPU-minutes."]}}